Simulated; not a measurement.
{"formula": "Sr2CoRuSi2", "space_group": "P-4m2", "property": "magnetic moments under pressure", "method": {"name": "r²SCAN+rVV10, from cells of slightly less and more volume with the shape and atoms relaxed, at 0 K", "program": "dft", "known_error": "In our tests of r²SCAN on three strongly magnetic metals, the net moment's fall with pressure was within 12% of the measured one in two of them, but three times too small in YFe₂, and in 29 crystals whose d ln m/d ln V was 1 or more, another meta-GGA found no magnetic order in half, and typically differed by a factor of two in the rest."}, "notes": ["Its molecules, chains or layers are only weakly bound to one another, so the modulus, and any slope per GPa, is rough.", "The remaining notes are on the crystal's structure and ground state.", "r²SCAN puts the magnetic metals Cr, Fe and Co too low in energy beside many of their compounds, so one that has been made can seem unstable, most of all where that element is among its competing phases."], "caution": "The crystal's structure or ground state is in some doubt; see the notes after the results.", "structure": {"cell": {"a": 4.072, "c": 8.551}, "sites": [["Sr", "2g", 0, 0.5, 0.2996], ["Co", "1a", 0, 0, 0], ["Ru", "1b", 0.5, 0.5, 0], ["Si", "2g", 0, 0.5, 0.8715]], "relaxed_in": "r²SCAN+rVV10", "starting_structure": "a calculated one from the Open Quantum Materials Database"}, "values": {"log_moment_slope_with_log_volume": -3.05, "hydrostatic_bulk_modulus_GPa": 26.2}, "ground_state": {"method": "r²SCAN+rVV10", "program": "dft", "energy_above_hull_meV_per_atom": 21, "magnetic_order": "ferromagnetic", "kind_of_order_is_decided_in_this_method": false}, "notes_on_the_results": {"notes": ["With 2% less and more volume (steps of 0.02 in ln V), and the shape and atoms relaxed, in the same magnetic order, the pressure changes by +0.54 and −0.51 GPa, which is a bulk modulus of 26.2 GPa. Each 1% of volume changes a by 0.06% and c by 0.88%.", "The integral of the spin density's size, which is 0.11 μB per atom, changes by +4.62% when squeezed and by −7.58% when stretched, so d ln m/d ln V is −3.05. The net moment changes by +0.022 and −0.036 μB per formula unit.", "The remaining notes are on the crystal's structure and ground state.", "The magnetic order is undecided, since no order with opposed spins was tried. DFT often gives a metal weak moments that the real one lacks, so this one's may not be real."]}, "run_times": {"this_property": ["r²SCAN+rVV10 relaxation in a fixed cell, 5 runs (6 atoms, 576 k-points, spin-polarised): from 27 s (1 step) to 54 s (4 steps) on 16 vCPUs (Intel Xeon), summing to 3.4 min."]}}